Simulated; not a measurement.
{"formula": "C12H10N2S2Sn", "space_group": "P-1", "property": "band gap", "method": {"name": "HSE06, without phonons or spin–orbit coupling, but for the values that name the coupling", "program": "dft", "known_error": ""}, "notes": ["The change that spin–orbit coupling makes to the gap is from HSE06 made self-consistent with it.", "Coordinates of k are in the reciprocal axes of the conventional cell."], "structure": {"cell": {"a": 8.843, "b": 9.154, "c": 9.422, "alpha": 63.1, "beta": 66.73, "gamma": 70.46}, "sites": [["N", "2i", 0.147, 0.4473, 0.027], ["N", "2i", 0.3184, 0.417, 0.2151], ["H", "2i", 0.0119, 0.7893, 0.5286], ["H", "2i", 0.0529, 0.1977, 0.6954], ["H", "2i", 0.1597, 1.02, 0.3277], ["H", "2i", 0.1588, 0.9009, 0.7354], ["H", "2i", 0.2844, 0.1333, 0.05], ["H", "2i", 0.3237, 0.7198, 0.9336], ["H", "2i", 0.3796, 0.8371, 0.0965], ["H", "2i", 0.4073, 0.2473, 0.4976], ["H", "2i", 0.4468, 0.5224, 0.7037], ["H", "2i", 0.4521, 1.0036, 0.3143], ["Sn", "2i", 0.0757, 0.4513, 0.8179], ["C", "2i", 0.1276, 0.1205, 0.7809], ["C", "2i", 0.1392, 0.7805, 0.5238], ["C", "2i", 0.1633, 0.1888, 0.8673], ["C", "2i", 0.1858, 0.9525, 0.8043], ["C", "2i", 0.2173, 0.6398, 0.6318], ["C", "2i", 0.2231, 0.9111, 0.4096], ["C", "2i", 0.2556, 0.0852, 0.9797], ["C", "2i", 0.2777, 0.8505, 0.9167], ["C", "2i", 0.3112, 0.9163, 1.0058], ["C", "2i", 0.3816, 0.6303, 0.6222], ["C", "2i", 0.3864, 0.9017, 0.4018], ["C", "2i", 0.4658, 0.7606, 0.5076], ["S", "2i", 0.1434, 0.4957, 0.3321], ["S", "2i", 0.3201, 0.3933, 0.0599]], "relaxed_in": "r²SCAN+rVV10", "starting_structure": "a measured one from the Crystallography Open Database"}, "values": {"band_gap_eV": 2.74, "gap_type": "indirect", "valence_top_at": "zone-boundary point k = (0, 0, 0.5)", "conduction_bottom_at": "zone-boundary point k = (0, 0.5, 0)", "least_direct_gap_eV": 2.81, "least_direct_gap_at": "zone-boundary point k = (0, 0, 0.5)", "band_gap_with_spin_orbit_eV": 2.74, "least_direct_gap_with_spin_orbit_eV": 2.81}, "ground_state": {"method": "r²SCAN+rVV10", "program": "dft", "energy_above_hull_meV_per_atom": 313, "band_gap_eV": 2.08, "band_gap_with_spin_orbit_eV": 2.08, "magnetic_order": "none"}, "run_times": {"this_property": ["HSE06 single point with band energies (54 atoms, 12 k-points, bands at 6 k-points): 25 s on 32 vCPUs (Intel Xeon).", "HSE06 single point with band energies (54 atoms, 8 k-points, bands at 1 k-point): 34 s on 16 vCPUs (Intel Xeon).", "HSE06+SOC single point with band energies (54 atoms, 8 k-points, bands at 1 k-point): 66 s on 32 vCPUs (AMD EPYC).", "Together these used 58 vCPU-minutes."]}}